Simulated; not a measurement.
{"material": "amorphous Sb₃₅Se₆₅", "family": "infrared chalcogenide glasses", "design": {"base": "Sb", "second": "Se", "second_percent": 65, "third": null, "third_percent": 0, "fourth": null, "fourth_percent": 0}, "nominal_atomic_percent": {"Sb": 35.0, "Se": 65.0}, "method": "One cell of this glass. A learned potential (a NEP) made a melt of about 99 atoms at 1400 K. The DFT code then cooled it on r²SCAN+rVV10's own forces, from 1200 to 300 K at 14 K/ps under 0.3 GPa, at Γ, with large-core PAW datasets, a cutoff of 300 eV, a smearing of 0.15 eV, steps of 10 fs and a loose convergence of the electrons. It then relaxed the atoms and the volume at 0 K, with its usual datasets. One cell's values scatter about the glass's. The load was chosen to bring six trial glasses near their measured densities when a learned potential cooled them. So fast a quench leaves more disorder than a real glass has, and the composition may really crystallise or unmix. The DFT code calculated the cells in r²SCAN+rVV10 at Γ, without spin. A cell counts as relaxed if no force is over 0.15 eV/Å. A learned potential proposes how the ions follow a strain or a field, and directions in which it slides are pinned. That can leave one cell's modulus a fifth too high. The moduli are Voigt's averages, an upper bound. Neighbours are counted within 0.4 Å of the sum of their covalent radii but not across four-membered rings, and their means are over the atoms. The mean bond length averages each kind of bond's median. The formation energy is from the elements' crystals, in the same build and at the same cutoff but on their own k-meshes, with no correction. The electrons' responses are plain r²SCAN's. ε∞ and the Born charges are by perturbation theory, on a shifted 2×2×2 mesh. The spectrum is the DFT code's, of independent electrons on a 2×2×2 mesh, with the empty bands raised by HSE06's shift. Tauc's line is fitted where α is 100,000 to 400,000 per cm. The index is at 1550 nm, from that spectrum alone. The index leaves out the defects' absorption, below the Tauc gap or under 0.25 eV in r²SCAN. From that cut up to the foot of the range of Tauc's fit, or to 0.2 eV above the cut if that is higher, ε₂ is capped by a curve of Tauc's form, (1 − cut/E)², which is scaled to meet the spectrum there, so that ε₂ falls to zero with no step. That shape is a choice. The cut, and the share of ε₂ that the cap keeps, are the whole glass's. A nearly gapless cell's index can be a fifth from the others'. In plain r²SCAN this cell's gap is 1.08 eV at Γ, but 0.98 eV on the spectrum's mesh, so a gap at Γ overstates its band gap.", "check_against_measurements": "None of these values has been checked against measurements.", "atoms_in_the_cell": {"Sb": 34, "Se": 64}, "density_g_per_cm3": 5.126, "youngs_modulus_gpa": null, "mean_coordination": 2.429, "mean_bond_length_angstrom": 2.599, "formation_energy_ev_per_atom": -0.153, "static_dielectric_constant": 24.032, "refractive_index": 3.182, "tauc_gap_ev": 1.434, "bulk_modulus_gpa": null, "shear_modulus_gpa": null, "electronic_dielectric_constant": 10.199, "hse06_gap_between_levels_at_gamma_ev": 1.466, "failures": [], "structure_relaxed_by_dft": {"cubic_cell_side_angstrom": 14.388, "positions_angstrom": {"Sb": [[1.07, 6.128, 14.003], [9.035, 3.122, 14.283], [6.649, 8.436, 7.69], [12.26, 0.027, 4.366], [2.415, 9.27, 7.273], [7.288, 1.954, 10.648], [3.175, 8.89, 3.149], [4.577, 9.279, 10.908], [0.149, 11.743, 4.437], [10.969, 10.833, 3.612], [6.425, 2.823, 2.894], [3.95, 13.33, 11.069], [14.215, 11.418, 11.349], [1.194, 3.767, 7.588], [13.122, 8.804, 14.056], [8.907, 10.463, 10.176], [4.398, 1.562, 7.631], [8.841, 13.874, 6.317], [2.304, 2.878, 12.487], [9.972, 6.9, 7.652], [5.895, 5.895, 0.401], [10.38, 6.599, 12.102], [2.807, 4.335, 4.122], [0.455, 2.592, 1.659], [13.726, 7.026, 9.745], [1.332, 13.905, 8.218], [10.48, 14.355, 9.328], [9.937, 10.879, 13.772], [8.929, 14.059, 1.864], [8.473, 5.679, 4.131], [12.709, 0.08, 12.633], [2.909, 13.793, 0.977], [5.688, 13.495, 4.212], [12.002, 5.286, 1.829]], "Se": [[0.563, 11.26, 6.95], [0.431, 14.359, 1.461], [13.287, 9.605, 3.758], [11.795, 8.902, 11.844], [10.918, 9.088, 1.059], [6.653, 1.021, 5.708], [0.723, 2.881, 4.488], [8.273, 7.472, 9.57], [8.706, 8.188, 3.978], [11.725, 5.398, 10.154], [9.519, 9.186, 6.348], [8.245, 11.664, 1.179], [2.592, 8.239, 14.276], [12.06, 5.247, 13.622], [11.733, 12.907, 2.164], [10.059, 1.311, 4.892], [0.119, 6.011, 2.078], [0.64, 13.886, 11.556], [4.464, 10.589, 6.276], [7.981, 9.306, 12.932], [3.491, 4.59, 6.633], [2.253, 1.86, 9.303], [6.795, 10.807, 8.764], [2.417, 11.37, 3.243], [4.889, 11.203, 14.039], [5.905, 5.404, 3.619], [1.891, 7.882, 5.099], [12.6, 2.679, 8.167], [13.346, 7.608, 7.209], [5.938, 3.895, 9.494], [11.829, 12.362, 11.1], [8.031, 5.43, 6.69], [11.601, 1.683, 10.957], [10.734, 10.201, 8.397], [8.665, 13.176, 10.735], [6.256, 0.073, 1.83], [13.341, 0.518, 7.423], [4.443, 7.568, 8.944], [5.351, 9.296, 4.509], [14.246, 2.688, 13.211], [6.35, 3.205, 0.204], [12.049, 4.082, 6.294], [8.84, 3.932, 11.908], [13.809, 5.65, 5.928], [2.93, 14.274, 6.229], [13.793, 11.296, 13.966], [8.447, 6.39, 0.732], [7.4, 8.522, 0.767], [4.705, 4.672, 11.338], [6.058, 12.45, 12.337], [8.843, 2.034, 8.614], [3.819, 1.017, 13.464], [3.176, 11.156, 9.656], [2.99, 4.465, 0.108], [12.242, 2.661, 1.966], [3.975, 2.141, 3.296], [2.635, 11.753, 13.708], [5.954, 6.5, 12.195], [9.118, 0.583, 13.776], [1.348, 5.442, 9.609], [11.478, 12.387, 5.827], [2.196, 8.633, 11.959], [7.906, 12.166, 4.574], [5.663, 14.239, 9.237]]}}, "notes_on_the_results": {"why_null": "Values of youngs_modulus_gpa, bulk_modulus_gpa and shear_modulus_gpa that aren't known to be sound are left out."}, "run_times": ["melt and quench on a learned NEP in LAMMPS, and an anneal on PET-MAD-S 1.6, of which only 4 hot melts are used here, 6 runs (97 to 102 atoms): 895 to 1,248 s each on 4 vCPUs (AMD EPYC).", "r²SCAN+rVV10 dynamics in the DFT code, for one of a quench's four stages, 16 runs (97 to 102 atoms): 2,012 to 8,867 s each on 16 vCPUs (AMD EPYC, Intel Xeon).", "r²SCAN+rVV10 relaxation, 4 runs (97 to 102 atoms): 119 to 340 s each on 8 vCPUs (Intel Xeon).", "r²SCAN+rVV10 elastic constants in the DFT code, with the ions' moves proposed by the learned potential PET-MAD-S 1.6, 4 runs (97 to 102 atoms): 197 to 415 s each on 16 vCPUs (AMD EPYC, Intel Xeon).", "r²SCAN optical spectrum and HSE06 levels in the DFT code, 4 runs (97 to 102 atoms): 212 to 313 s each on 16 vCPUs (AMD EPYC, Intel Xeon).", "r²SCAN response to a field in the DFT code, 4 runs (97 to 102 atoms): 443 to 1,231 s each on 16 vCPUs (AMD EPYC, Intel Xeon).", "r²SCAN+rVV10 force constants in the DFT code, along moves proposed by the learned potential PET-MAD-S 1.6, 4 runs (97 to 102 atoms): 129 to 328 s each on 16 vCPUs (AMD EPYC, Intel Xeon)."]}